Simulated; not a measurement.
{"formula": "DyCo3P2", "space_group": "Pmmn", "property": "relaxed structure and formation energy", "method": {"name": "r²SCAN", "program": "our DFT code", "known_error": "On magnetic metals in our tests, it missed measured formation enthalpies by 0.08 eV per atom and volumes by 2% on average. Its competing phases and elements may have used any of our builds. Put on one zero, their energies agreed within 0.13 meV per atom in nine of ten, but about one magnetic run in fifty ended in another state."}, "notes": ["A learned potential took the relaxation's first steps, and DFT finished it. No distortion of lower symmetry was looked for, except any that an order of spins or orbitals brings, so the crystal may be unstable against one.", "The hull is built from a list of measured and predicted phases of these elements, in the same method. Most of those were relaxed by a learned potential and then loosely by DFT, which in a few left the potential's cell as it was.", "The states at the Fermi level are averaged over about 0.1 eV.", "A label such as Dy1 counts that element's sites, in the structure's order.", "Our list of phases has no other structure of this formula, so none was compared.", "Dy is calculated as trivalent, with its 4f electrons held in the core, so their moment and levels are left out. Its PAW file is pslibrary's, regenerated with an added f projector that was set by agreement with VASP.", "Holding 4f in the core leaves false steps in formation energy from one lanthanide to the next. The energy above the hull mostly cancels these steps. r²SCAN puts the magnetic metals Cr, Fe and Co too low in energy beside many of their compounds, so one that has been made can seem unstable, most of all where that element is among its competing phases. In our tests, the formation energies of CoSb, Co₂P, Zr₂Co, HfCo₂, FeGe, FeSi and Cr₃Si lay about 0.1 to 0.2 eV per atom above measured ones, but those of Pt's alloys with Cr or Fe (CrPt₃, FePt, FePt₃ and Fe₃Pt) lay about as far below. A frozen 4f shell overstates the lanthanides' contraction.", "r²SCAN can give a metal moments that are too large, or that the real one lacks, and can choose the wrong order."], "structure": {"origin_choice": 2, "cell": {"a": 3.682, "b": 10.413, "c": 12.1}, "sites": [["Dy", "2a", 0.25, 0.25, 0.0212], ["Dy", "4e", 0.25, 0.0673, 0.294], ["Co", "2a", 0.25, 0.25, 0.4869], ["Co", "2b", 0.25, 0.75, 0.345], ["Co", "2b", 0.25, 0.75, 0.7966], ["Co", "4e", 0.25, 0.1302, 0.7898], ["Co", "4e", 0.25, 0.5465, 0.0693], ["Co", "4e", 0.25, 0.5833, 0.5049], ["P", "2b", 0.25, 0.75, 0.157], ["P", "2b", 0.25, 0.75, 0.6179], ["P", "4e", 0.25, 0.0963, 0.6062], ["P", "4e", 0.25, 0.5603, 0.8848]], "relaxed_in": "r²SCAN", "before_relaxation": {"source": "a calculated one from the Materials Project", "space_group": "Pmmn", "origin_choice": 2, "cell": {"a": 3.684, "b": 10.416, "c": 12.104}, "sites": [["Dy", "2a", 0.25, 0.25, 0.0214], ["Dy", "4e", 0.25, 0.0674, 0.294], ["Co", "2a", 0.25, 0.25, 0.4869], ["Co", "2b", 0.25, 0.75, 0.3448], ["Co", "2b", 0.25, 0.75, 0.7965], ["Co", "4e", 0.25, 0.1302, 0.79], ["Co", "4e", 0.25, 0.5465, 0.0692], ["Co", "4e", 0.25, 0.5832, 0.5048], ["P", "2b", 0.25, 0.75, 0.1569], ["P", "2b", 0.25, 0.75, 0.6175], ["P", "4e", 0.25, 0.0963, 0.6063], ["P", "4e", 0.25, 0.5603, 0.8848]]}}, "values": {"formation_energy_eV_per_atom": -0.901, "energy_above_hull_meV_per_atom": 3, "band_gap_eV": 0.0, "states_at_fermi_level_per_eV_per_atom": 0.43, "unenhanced_sommerfeld_coefficient_mJ_per_K2_per_mol_of_atoms": 1.01, "density_g_per_cm3": 8.62, "volume_Å3_per_atom": 12.89, "magnetic_order_without_4f_moments": "ferromagnetic", "kind_of_order_is_decided_in_this_method": true, "net_moment_without_4f_moments_μB_per_formula_unit": 1.12, "dimensions_of_bonding": 3, "is_polar": false, "nearest_neighbours_Å": {"Co–P": 2.16, "Dy–P": 2.78}, "neighbours": {"Dy1": "6 P (2 at 2.84 and 4 at 2.93 Å), 10 Co at 2.87 to 3.14 Å and 2 Dy at 3.68 Å [DyP₆ trigonal prism; 2 more P at 3.63 Å]", "Dy2": "6 P (2 at 2.78, 2 at 2.84 and 2 at 2.85 Å), 10 Co at 2.87 to 3.36 Å and 2 Dy at 3.68 Å [DyP₆ trigonal prism; 2 more P at 3.70 to 3.79 Å]", "Co1": "4 P (2 at 2.16 and 2 at 2.24 Å), 6 Co (4 at 2.53 and 2 at 2.74 Å) and 2 Dy at 3.01 Å [CoP₄ tetrahedron, angles 96 to 112°]", "Co2": "5 P (1 at 2.27 and 4 at 2.51 Å) and 8 Co (2 at 2.60, 2 at 2.74 and 4 at 2.76 Å)", "Co3": "3 P (1 at 2.16 and 2 at 2.24 Å) and 6 Dy at 2.87 Å [CoP₃ trigonal plane]", "Co4": "4 P (1 at 2.25, 1 at 2.29 and 2 at 2.31 Å), 5 Co (1 at 2.49, 2 at 2.66 and 2 at 2.76 Å) and 3 Dy (2 at 2.94 and 1 at 3.07 Å) [CoP₄ tetrahedron]", "Co5": "4 P (2 at 2.22, 1 at 2.24 and 1 at 2.37 Å), 4 Co (2 at 2.66 and 2 at 2.67 Å) and 4 Dy (1 at 2.97, 2 at 3.01 and 1 at 3.14 Å) [CoP₄ tetrahedron, angles 106 to 113°]", "Co6": "4 P (1 at 2.21, 1 at 2.24 and 2 at 2.28 Å), 5 Co (4 at 2.53 and 1 at 2.60 Å) and 3 Dy (1 at 3.00 and 2 at 3.06 Å) [CoP₄ tetrahedron]", "P1 and P3": "7 Co at 2.16 to 2.51 Å and 2 Dy at 2.78 to 2.84 Å", "P2": "5 Co (1 at 2.16, 2 at 2.21 and 2 at 2.24 Å) and 4 Dy at 2.85 Å", "P4": "5 Co (2 at 2.22, 2 at 2.24 and 1 at 2.29 Å) and 4 Dy (2 at 2.84 and 2 at 2.93 Å)"}, "lowest_mixture_of_other_formulas": [{"formula": "Dy5Co19P12", "space_group": "P-62m", "share_of_atoms": 0.857, "formation_energy_eV_per_atom": -0.846, "structure_is_from": "the Materials Project"}, {"formula": "DyP", "space_group": "Fm-3m", "share_of_atoms": 0.095, "formation_energy_eV_per_atom": -1.877, "structure_is_from": "the Materials Project"}, {"formula": "Co", "share_of_atoms": 0.048}], "energy_above_that_mixture_meV_per_atom": 3}, "notes_on_the_results": {"notes": ["Through its 6 P, each Dy shares faces with 2 Dy, edges with 2 Dy and 10 Co, and corners with 4 Dy (Dy–P–Dy 133 to 136°) and 14 Co. Through its 3 to 5 P, each Co shares edges with 2 to 6 Dy and 0 to 10 Co, and corners with 0 to 8 Dy and 8 to 12 Co (Co–P–Co 104 to 148°).", "The formation energy is relative to hcp Dy (taken without spin, though weak 5d moments would lower that metal by about 20 meV per atom in r²SCAN with 4f frozen), ferromagnetic fcc Co (lower in r²SCAN than its usual form) and black P (measured enthalpies usually start from red P or else from white P, which lies higher).", "The relaxed crystal is itself among the listed phases, one from the Materials Project, and the Materials Project or the COD lists a sample in its space group."]}, "run_times": {"relaxation_and_ground_state": ["The learned potential PET-OMat, first guess at the structure, which DFT may not use (36 atoms): 10 s on 4 vCPUs (AMD EPYC).", "Our DFT code, r²SCAN single point (36 atoms, 20 k-points, spin-polarised): 69 s on 4 vCPUs (AMD EPYC).", "Our DFT code, r²SCAN single point, 29 runs: from 18 s (36 atoms, 96 k-points, light settings) to 3.9 min (72 atoms, 112 k-points, spin-polarised) on 16 vCPUs, summing to 43 min.", "Our DFT code, r²SCAN relaxation, 2 runs (spin-polarised): 62 s (36 atoms, 90 k-points, 5 steps) and 3.4 min (72 atoms, 54 k-points, 6 steps) on 16 vCPUs (AMD EPYC).", "Our DFT code, r²SCAN single point with band energies (36 atoms, 224 k-points, bands at 117 k-points, spin-polarised): 2.8 min on 16 vCPUs (AMD EPYC).", "Together these used 13 vCPU-hours."]}}